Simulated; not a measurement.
{"formula": "MgSc2Te4", "space_group": "Fd-3m", "property": "spin–orbit splittings at the band edges", "method": {"name": "r²SCAN with spin–orbit coupling", "program": "dft", "known_error": "In our tests on 11 semiconductors with no atom heavier than tellurium, r²SCAN's split-off energies were typically 5% under the measured ones (in Carrier and Wei, arXiv:cond-mat/0403409), while its gaps are usually too narrow, and its spin splittings have had only one test against measurement (Sakano et al., arXiv:1205.3005)."}, "notes": ["The bands, and so the gap, were made self-consistent with spin–orbit coupling, with no atom moved.", "The crystal has an inversion, which with time reversal keeps every level twofold, so no band's spins are split.", "The remaining notes are on the crystal's structure and ground state.", "Without spin–orbit coupling, a narrow gap in r²SCAN+rVV10 of a compound of Sb, Te, Hg or Tl can be too wide as well as too narrow.", "With spin–orbit coupling a gap in r²SCAN+rVV10 is usually too narrow, so it needn't be nearer the real one than the gap without."], "structure": {"origin_choice": 2, "cell": {"a": 12.054}, "sites": [["Mg", "8a", 0.125, 0.125, 0.125], ["Sc", "16d", 0.5, 0.5, 0.5], ["Te", "32e", 0.2573, 0.2573, 0.2573]], "relaxed_in": "r²SCAN+rVV10", "starting_structure": "a calculated one, made by putting other elements into a structure from the Materials Project or the Crystallography Open Database and relaxing it with the learned potential PET-OMat"}, "values": {"r²SCAN_gap_without_the_coupling_eV": 0.76, "r²SCAN_gap_with_the_coupling_eV": 0.47, "valence_top_at": "Γ", "conduction_bottom_at": "Γ", "valence_split_off_energy_eV": 0.91, "valence_spin_splitting_meV": 0, "valence_spin_splitting_coefficient_α_eV_Å": 0, "conduction_spin_splitting_meV": 0, "conduction_spin_splitting_coefficient_α_eV_Å": 0}, "ground_state": {"method": "r²SCAN+rVV10", "program": "dft", "energy_above_hull_meV_per_atom": 8, "magnetic_order": "none"}, "notes_on_the_results": {"notes": ["Without the coupling, the valence edge at Γ is a threefold level. With it, the edge there is fourfold, counting spins, and a twofold level lies 906 meV lower, which is the split-off energy.", "Without the coupling, the conduction edge isn't a threefold level that lies clear of the other bands, so it gets no split-off energy."]}, "run_times": {"this_property": ["r²SCAN single point, 2 runs (14 atoms): 4 s (3×3×3 k-mesh) and 7 s (5×5×5 k-mesh) on 4 vCPUs (Intel Xeon 6975P-C).", "r²SCAN single point with band energies, 2 runs (14 atoms, 4×4×4 k-mesh): 9 s (bands at 2 k-points) and 13 s (bands at 32 k-points) on 4 vCPUs.", "r²SCAN+SOC single point with band energies (14 atoms, 4×4×4 k-mesh, with a search for the band edges over many further k-points): 15 s on 16 vCPUs (AMD EPYC).", "Together these used 6.2 vCPU-minutes."]}}